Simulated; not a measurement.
{"formula": "FeGe", "space_group": "P2_13", "property": "surface energy and work function", "of": {"face": "(1 1 0)", "termination": "Ge, with Ge at 0.57 Å and Fe at 0.73 Å beneath it as cut"}, "method": {"name": "r²SCAN on a slab", "program": "dft", "known_error": "In our r²SCAN tests on four faces of Fe and Ni, work functions were 0.25 to 1.0 eV too low, and Fe's mean surface energy matched measurement; other magnets' are untested."}, "notes": ["The slab was started in the crystal's magnetic order, and no other was tried at the face.", "The surface stress is rough: in our test on one face of a metal, it went from 0.8 to 1.9 N/m with the mesh and the thickness.", "The moments are sizes, for each element's outermost atoms, however deep those lie. Each is within a sphere whose radius is about 0.4 of its atom's shortest bond, so a change in that bond at the face changes the value by that alone.", "The cut breaks 32.0 Fe–Ge (2.40 to 2.65 Å), 12.8 Fe–Fe (2.96 to 2.97 Å) and 12.8 Ge–Ge (2.81 Å) bonds per nm², for the two new faces together.", "The slab is bare and stoichiometric. A learned potential (PET-OMat) chose its cut and starting positions, from which r²SCAN relaxed it. A reconstruction may have been missed, and no other thickness was tried.", "The remaining notes are on the crystal's structure and ground state.", "A real form can lie above another if it is made at high pressure or temperature. DFT can also misrank two forms, as r²SCAN puts rutile above anatase, and hcp Co above bcc.", "r²SCAN puts the magnetic metals Cr, Fe and Co too low in energy beside many of their compounds, so one that has been made can seem unstable, most of all where that element is among its competing phases.", "r²SCAN can give a metal moments that are too large, or that the real one lacks, and can choose the wrong order."], "caution": "The crystal's structure or ground state is in some doubt; see the notes after the results.", "values": {"surface_energy_J_per_m2": 1.12, "work_function_eV": 4.87, "tensile_surface_stress_averaged_over_directions_N_per_m": 2.4, "outer_atoms_move_out_from_slab_middle_A": {"Ge": 0.06}, "moment_within_spheres_of_topmost_atoms_μB": {"Fe": 2.68}, "their_moment_within_spheres_in_the_crystal_μB": {"Fe": 2.26}}, "structure": {"cell": {"a": 4.723}, "sites": [["Fe", "4a", 0.1146, 0.1146, 0.1146], ["Ge", "4a", 0.4074, 0.4074, 0.4074]], "relaxed_in": "r²SCAN", "starting_structure": "a measured one from the Crystallography Open Database", "slab": {"atoms": 32, "thickness_A": 13.5, "surface_cell": {"a": 4.64, "b": 6.73, "gamma": 90.0}}}, "ground_state": {"method": "r²SCAN", "program": "dft", "energy_above_hull_meV_per_atom": 164, "magnetic_order": "antiferromagnetic"}, "notes_on_the_results": {"notes": ["The remaining notes are on the crystal's structure and ground state.", "Another structure of this formula, one from the Materials Project in space group P6/mmm, lies 105 meV per atom below the crystal.", "In its magnetic order, a distortion strains the crystal by up to 1.7% and shifts atoms by up to 0.09 Å, which is averaged out in the structure that is given."]}, "run_times": {"this_property": ["The learned potential PET-OMat, first guess at the structure, which DFT may not use (8 atoms): 10 s on 4 vCPUs (AMD EPYC).", "The learned potential PET-OMat, screening and relaxations of candidate slabs, 4 runs (at most 96 atoms): from 45 s (1 face) to 2.3 min (8 faces) on 16 vCPUs, summing to 6.0 min.", "r²SCAN relaxation in a fixed cell, 4 runs (spin-polarised, cell with vacuum): from 12 min (24 atoms, 64 k-points, 7 steps) to 2.0 h (64 atoms, 24 k-points, 6 steps) on 16 vCPUs (AMD EPYC), summing to 3.8 h.", "r²SCAN single point, 7 runs (spin-polarised): from 3.3 min (8 atoms, 2,160 k-points) to 27 min (16 atoms, 1,080 k-points) on 16 vCPUs (AMD EPYC), summing to 78 min.", "r²SCAN single point (64 atoms, 45 k-points, spin-polarised, cell with vacuum): 38 min on 32 vCPUs (AMD EPYC).", "Together these used 104 vCPU-hours.", "These runs were for 4 cuts of its faces together."]}}